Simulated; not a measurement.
{"material": "amorphous W₅₀B₄₀Ir₁₀", "nominal_atomic_percent": {"B": 40.0, "Ir": 10.0, "W": 50.0}, "how_its_cells_were_made": "The learned potential PET-MAD-S 1.6 cooled 6 melts of about 100 atoms (starting temperature 4400 to 4500 K) at 120 K/ps, with its pressure corrected to DFT's, to 45% of their starting temperature, and then to 300 K in a few ps. VASP, in r²SCAN at one k-point, without spin, then relaxed each glass's atoms and volume at 0 K. So fast a quench leaves more disorder than a real glass has, and the composition may really crystallise or unmix.", "cell": "Number 4 of 5. One cell's values scatter about the glass's.", "atoms_in_the_cell": {"B": 40, "Ir": 10, "W": 50}, "structure": {"method": "A learned potential's quench, relaxed in r²SCAN by VASP.", "cubic_cell_side_angstrom": 10.645, "positions_angstrom": {"B": [[9.64, 0.8, 8.53], [7.22, 5.93, 7.45], [10.23, 8.3, 9.78], [1.27, 5.24, 0.33], [1.6, 9.86, 6.85], [7.15, 6.87, 1.75], [3.04, 6.12, 6.19], [7.33, 8.29, 2.78], [8.2, 5.2, 4.4], [7.02, 1.52, 5.25], [4.69, 9.24, 8.54], [4.69, 9.2, 4.17], [9.29, 2.25, 7.59], [2.09, 2.97, 3.27], [0.26, 5.52, 1.98], [3.4, 2.59, 6.81], [4.83, 4.3, 9.67], [10.23, 6.59, 7.28], [0.06, 9.36, 2.18], [0.13, 3.02, 7.11], [5.52, 8.18, 5.33], [7.53, 3.56, 0.81], [5.75, 2.82, 8.89], [2.14, 0.59, 9.72], [7.13, 9.97, 2.46], [9.44, 2.14, 2.79], [7.17, 6.64, 0.05], [9.11, 0.75, 3.78], [2.92, 1.42, 3.63], [10.23, 8.56, 5.3], [4.78, 5.24, 3.41], [5.99, 0.61, 6.48], [1.88, 5.95, 4.73], [8.62, 9.21, 5.8], [3.05, 7.44, 1.97], [9.09, 2.67, 0.97], [2.86, 8.51, 0.47], [7.71, 4.86, 6.04], [3.05, 6.86, 8.37], [4.88, 3.58, 6.43]], "Ir": [[1.01, 3.81, 9.15], [3.11, 3.97, 0.31], [9.15, 9.15, 3.58], [9.27, 6.49, 2.95], [10.57, 0.07, 5.49], [6.23, 8.61, 9.94], [2.29, 9.45, 2.24], [3.99, 8.06, 6.88], [6.6, 0.21, 0.68], [8.52, 3.98, 2.68]], "W": [[0.4, 4.34, 3.99], [10.14, 9.02, 7.6], [0.6, 3.37, 1.53], [3.35, 4.24, 5.0], [8.55, 7.06, 8.93], [3.32, 4.65, 7.99], [6.37, 3.8, 4.51], [2.54, 5.38, 2.53], [6.45, 6.57, 3.78], [2.72, 10.08, 4.87], [0.05, 1.68, 10.29], [8.71, 6.87, 5.86], [4.35, 3.14, 2.7], [0.69, 9.94, 0.15], [0.74, 7.37, 0.94], [1.59, 2.2, 5.43], [1.0, 1.13, 7.83], [5.44, 5.84, 6.16], [1.38, 7.67, 6.24], [4.62, 0.27, 2.69], [6.94, 2.93, 7.05], [1.0, 4.95, 6.56], [2.23, 8.85, 8.9], [6.89, 8.45, 7.17], [3.34, 6.51, 10.56], [3.46, 2.2, 9.11], [5.47, 2.48, 0.43], [7.02, 1.66, 2.99], [4.67, 1.65, 5.15], [0.84, 6.44, 8.98], [0.91, 7.61, 3.66], [8.43, 9.93, 9.53], [2.57, 1.5, 1.25], [9.22, 4.56, 7.84], [5.55, 5.31, 1.18], [7.02, 4.59, 9.5], [3.71, 7.24, 4.17], [9.44, 4.9, 0.08], [8.15, 0.42, 6.94], [5.15, 8.48, 1.83], [8.06, 2.08, 9.69], [5.41, 6.49, 8.85], [9.25, 2.52, 5.15], [4.01, 10.29, 10.52], [9.12, 0.34, 1.44], [3.62, 0.26, 7.29], [6.71, 9.97, 4.62], [8.72, 8.22, 0.92], [0.69, 0.94, 3.1], [5.95, 0.53, 8.71]]}}, "density": {"method": "The volume that VASP's r²SCAN gave after the learned potential's quench.", "known_error": "Against 31 measured amorphous metals it was 3% high on average, and its root-mean-square error in a change was 9%.", "g_per_cm3": 15.9}, "resistivity": {"method": "Calculated by the Kubo–Greenwood formula, in r²SCAN without spin, by our plane-wave PAW DFT code, at 500 eV on a shifted 3×3×3 mesh. The formula's delta function is broadened to a half-width of 0.1 eV at 1/e of its height. The conductivity is averaged over the axes. The structure is VASP's relaxed one, with no thermal motion, so the temperature enters only by the Fermi function. Spin–orbit coupling, localisation beyond the cell, and a real sample's impurities, voids and surfaces are left out.", "known_error": "It narrowly missed our bar on 93 measured amorphous metals with under 40% of Mn, Fe and Co. It was about 10% low on average, and the root-mean-square error of the logarithm was 26% (32% among films), against 53% for one constant. By a split made afterwards, the 71 that are based on transition metals give 21% against 28%, with 83% of clearly different pairs in the right order, where our bar is 85%. All ten that measure over 300 µΩ cm came out at 0.4 to 0.7 of that. Only one of the 93 held nitrogen, and none was a boride or phosphide of an early transition metal.", "cautions": ["Some of these results are doubtful; see the notes after them."], "at_300_k_microohm_cm": 188.0, "at_other_broadenings_microohm_cm": {"0.05 eV": 223.0, "0.2 eV": 170.0, "0.4 eV": 161.0}, "notes_on_the_results": {"cautions": ["In this cell, the program found no broadening at which the conductivity is level at 300 K.", "Among the checked alloys that were calculated at 100 to 200 µΩ cm, one constant did as well as this method (22%), so a small difference from another such alloy may not be real."]}}, "density_of_states": {"method": "Our sums over the same levels, in r²SCAN without spin, by our plane-wave PAW DFT code, each broadened by exp(−x²/s²) with s = 0.15 eV, and counting both spins.", "known_error": "It wasn't checked against measurements. A measured Sommerfeld coefficient is larger than the bare one, by the electrons' coupling to vibrations and spins.", "at_the_fermi_level_per_ev_and_atom": 0.42}, "run_times": ["r²SCAN ground state and Kubo–Greenwood sums in our DFT code (100 atoms): 132 s on 16 vCPUs (AMD EPYC)."]}